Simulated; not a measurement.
{"material": "amorphous Ti₁O₁.₄₅N₀.₃₆ on monolayer MoSe₂", "family": "amorphous insulators on monolayer channels", "design": {"channel": "MoSe2", "host": "Ti", "guest": null, "share": 0.3, "nitrogen": 0.2}, "what": "one periodic stack of amorphous Ti₁O₁.₄₅N₀.₃₆ and monolayer MoSe₂, with two interfaces", "formula": "Mo12Ti45H8N18O67Se24", "method": "A stack is periodic, with one perfect trigonal prismatic sheet of 12 formula units between the two faces of a film of the insulator. The film was melted and quenched alone by the learned potential PET-MAD, with every mass set to 25 u, and four hydrogens on each face, which extra anions balance (two H₂O in an oxide). Restraints kept it within 21 Å, the anions apart, and each hydrogen on an anion near its face. That potential, with D3's dispersion, laid the sheet on the film and set the stack's height. Then r²SCAN+rVV10 relaxed its atoms for up to about eight steps at Γ, and r²SCAN at one other k-point lined up the sheet and the film's middle by the potentials at their atoms. The insulator's edges are medians over 6 cells of the glass alone, which PET-MAD quenched and r²SCAN relaxed. They are from PBE0 with 1/ε∞ of exact exchange, in one snapshot of PET-MAD's zero-point and 300 K vibrations. The sheet is cut from the 2H crystal, as r²SCAN+rVV10 relaxes that. Its edges are the free sheet's in HSE06, each moved as spin–orbit coupling moves r²SCAN's. The code is our DFT code, but for the crystal, the spin–orbit shifts and the glass's ε∞, which are VASP's.", "check_against_measurements": {"summary": "This method failed its check, against 20 barriers for holes by photoemission on MoS₂ and WS₂ of one or more layers. A change of insulator was 1.31 eV off (root mean square), where 0.5 was allowed and predicting no change gives 1.28. The values were 1.0 eV off, and the worst, one each of TiO₂ and ZnO, 2.5 eV. Three changes of channel on silica were 0.95 eV off, against 0.57. Six conduction edges by internal photoemission were from 0.4 eV too low to 1.4 eV too high. These figures are from before hydrogen was tethered to the anions in the melt. The channel's gap, which the barrier for electrons subtracts, is unchecked, as are the density, the permittivity and the bonds.", "properties": {}}, "caveats": ["The barriers rest on the dipoles of the film's faces, which the potential and the assumed amount of hydrogen set, and the standard errors leave that out. The potential feels no long-range field, and nothing keeps a film unpolarised. So a stack's barriers are for the film's middle, between faces whose own can differ by 2 eV. An insulator that is grown on a sheet may meet it quite differently, and its screening of the sheet's gap isn't included.", "A stack has a gap if r²SCAN gives it over 0.3 eV at its one k-point. The others are averaged in, and the mean is unsound if they are the majority.", "By our own rule, a cell is partly crystallised if its cations' strongest Bragg peak is over half a perfect crystal's. Glassy ones have 0.15 to 0.4 of it, and some lie between.", "The hybrid's gaps of these glasses can miss those of real films by about 2 eV either way. Silica's is 9.9 eV against a measured 8.9 (Afanas'ev and Stesmans, 2000).", "The quick quench leaves defects in some films, such as molecules of water, or silicon with under four anions."], "this_stack": {"electron_barrier_ev": -0.382, "hole_barrier_ev": 2.02, "r2scan_gap_at_one_k_point_ev": 0.941}, "mean_of_all_stacks": {"electron_barrier_ev": -0.059, "hole_barrier_ev": 1.697, "percent_with_a_gap": 100.0}, "partly_crystallised": false, "strongest_bragg_peak_of_the_cations": 0.257, "closest_pair_across_without_hydrogen": {"atoms": "Se–O", "angstrom": 2.95}, "hydrogens_on_no_anion": 0, "oxygens_with_two_or_more_hydrogens": 1, "quench_ps": 14.7, "structure_from_learned_potential": {"lattice_angstrom": [[11.46, 0.0, 0.0], [-5.73, 9.924, 0.0], [0.0, 0.0, 23.671]], "sites_fractional": [["Mo", 0.13, 0.6381, 0.075], ["Se", 0.7971, 0.3052, 0.0043], ["Se", 0.7973, 0.3053, 0.1443], ["Mo", 0.2978, 0.9717, 0.0761], ["Se", 0.9638, 0.6393, 0.0051], ["Se", 0.9625, 0.6361, 0.1449], ["Mo", 0.1304, 0.1392, 0.0758], ["Se", 0.8006, 0.8065, 0.004], ["Se", 0.7958, 0.8049, 0.1447], ["Mo", 0.2978, 0.4724, 0.0739], ["Se", 0.9655, 0.1393, 0.005], ["Se", 0.9627, 0.1388, 0.1447], ["Mo", 0.4645, 0.8053, 0.0738], ["Se", 0.1306, 0.4727, 0.0042], ["Se", 0.1295, 0.4705, 0.1434], ["Mo", 0.4647, 0.3057, 0.0749], ["Se", 0.1298, 0.9709, 0.0078], ["Se", 0.1308, 0.9723, 0.1459], ["Mo", 0.6329, 0.639, 0.0732], ["Se", 0.2969, 0.3042, 0.0048], ["Se", 0.2983, 0.3075, 0.1448], ["Mo", 0.7987, 0.972, 0.074], ["Se", 0.4646, 0.639, 0.0035], ["Se", 0.4677, 0.6397, 0.142], ["Mo", 0.6311, 0.1391, 0.0743], ["Se", 0.2957, 0.8053, 0.0055], ["Se", 0.2984, 0.804, 0.1451], ["Mo", 0.797, 0.4715, 0.0743], ["Se", 0.4625, 0.1375, 0.0049], ["Se", 0.4656, 0.1398, 0.1451], ["Mo", 0.9629, 0.8041, 0.0761], ["Se", 0.6304, 0.4704, 0.0039], ["Se", 0.6316, 0.4731, 0.1441], ["Mo", 0.9633, 0.305, 0.0741], ["Se", 0.6312, 0.9725, 0.0041], ["Se", 0.6319, 0.9718, 0.1431], ["O", 0.5232, 0.634, 0.4424], ["Ti", 0.6119, 0.868, 0.719], ["Ti", 0.2452, 0.4833, 0.5488], ["O", 0.7469, 0.2664, 0.7699], ["O", 0.4557, 0.1596, 0.8069], ["O", 0.2759, 0.8539, 0.4947], ["O", 0.0846, 0.7794, 0.2614], ["O", 0.7128, 0.0329, 0.6844], ["Ti", 0.1308, 0.4922, 0.765], ["O", 0.2039, 0.0319, 0.4541], ["Ti", 0.8795, 0.1714, 0.7034], ["O", 0.0086, 0.562, 0.7711], ["O", 0.4092, 0.8736, 0.8796], ["Ti", 0.9349, 0.6078, 0.8297], ["O", 0.6859, 0.3481, 0.6755], ["O", 0.3299, 0.6076, 0.4891], ["O", 0.03, 0.3559, 0.8272], ["N", 0.9329, 0.3321, 0.4098], ["N", 0.124, 0.07, 0.7708], ["Ti", 0.539, 0.3758, 0.3307], ["O", 0.4628, 0.4112, 0.268], ["Ti", 0.3364, 0.7113, 0.631], ["Ti", 0.9089, 0.9159, 0.3752], ["Ti", 0.8106, 0.7259, 0.5066], ["O", 0.4516, 0.8103, 0.5611], ["Ti", 0.3743, 0.1563, 0.4319], ["N", 0.1506, 0.3742, 0.6181], ["Ti", 0.6071, 0.0617, 0.4263], ["O", 0.3211, 0.375, 0.5367], ["O", 0.1898, 0.5816, 0.6887], ["Ti", 0.0906, 0.2101, 0.8039], ["O", 0.6789, 0.8733, 0.8675], ["O", 0.6869, 0.2114, 0.474], ["Ti", 0.3967, 0.9358, 0.5532], ["Ti", 0.3129, 0.0384, 0.6501], ["O", 0.8128, 0.6508, 0.5783], ["O", 0.7878, 0.7672, 0.4258], ["Ti", 0.7224, 0.4697, 0.6169], ["O", 0.1724, 0.5988, 0.5843], ["O", 0.3242, 0.0181, 0.2969], ["N", 0.6104, 0.2713, 0.2993], ["O", 0.1839, 0.307, 0.3069], ["O", 0.2614, 0.6356, 0.8012], ["N", 0.7491, 0.8687, 0.3362], ["Ti", 0.1114, 0.0027, 0.5356], ["O", 0.0788, 0.3678, 0.5163], ["N", 0.0052, 0.1482, 0.6601], ["Ti", 0.054, 0.0112, 0.662], ["O", 0.8819, 0.2738, 0.6093], ["O", 0.7236, 0.1434, 0.8754], ["O", 0.3065, 0.5775, 0.2437], ["N", 0.3624, 0.255, 0.3722], ["O", 0.0166, 0.6298, 0.4466], ["O", 0.7068, 0.5976, 0.6754], ["O", 0.1917, 0.02, 0.8895], ["Ti", 0.2608, 0.7814, 0.8355], ["O", 0.9041, 0.5128, 0.3448], ["Ti", 0.5271, 0.7525, 0.5001], ["O", 0.9996, 0.8388, 0.4941], ["O", 0.088, 0.0222, 0.3328], ["O", 0.6641, 0.7641, 0.7643], ["Ti", 0.0047, 0.2191, 0.5803], ["Ti", 0.6558, 0.3657, 0.48], ["O", 0.6542, 0.7735, 0.649], ["O", 0.2093, 0.574, 0.3844], ["N", 0.9777, 0.9228, 0.5956], ["N", 0.6698, 0.3767, 0.4], ["O", 0.7464, 0.3758, 0.5537], ["O", 0.1631, 0.9255, 0.6875], ["N", 0.562, 0.9691, 0.7791], ["O", 0.8595, 0.1515, 0.5165], ["Ti", 0.8308, 0.4366, 0.7212], ["O", 0.4524, 0.0593, 0.4014], ["Ti", 0.5562, 0.127, 0.7579], ["Ti", 0.3245, 0.5267, 0.4149], ["O", 0.9854, 0.0831, 0.8739], ["O", 0.3013, 0.0563, 0.5645], ["Ti", 0.784, 0.7022, 0.753], ["O", 0.209, 0.8338, 0.3791], ["Ti", 0.0683, 0.8881, 0.7617], ["Ti", 0.3913, 0.2815, 0.5649], ["Ti", 0.5241, 0.5581, 0.6448], ["Ti", 0.1386, 0.8176, 0.4476], ["N", 0.6816, 0.1189, 0.3583], ["Ti", 0.2167, 0.3067, 0.6741], ["Ti", 0.7579, 0.3154, 0.3542], ["O", 0.9192, 0.532, 0.6523], ["O", 0.0994, 0.6984, 0.8712], ["Ti", 0.3419, 0.4649, 0.2861], ["Ti", 0.999, 0.2462, 0.4527], ["O", 0.2483, 0.2507, 0.8427], ["Ti", 0.1741, 0.2038, 0.3644], ["O", 0.4019, 0.5961, 0.6033], ["Ti", 0.8444, 0.2942, 0.8388], ["O", 0.2267, 0.9033, 0.7961], ["Ti", 0.2755, 0.1121, 0.8237], ["O", 0.398, 0.4469, 0.6908], ["O", 0.7496, 0.5602, 0.4733], ["O", 0.0833, 0.1392, 0.5286], ["N", 0.2549, 0.1747, 0.6417], ["O", 0.6857, 0.7716, 0.53], ["Ti", 0.0506, 0.4808, 0.6381], ["Ti", 0.8118, 0.7755, 0.6341], ["O", 0.5254, 0.9697, 0.2651], ["N", 0.9123, 0.8423, 0.7036], ["Ti", 0.6193, 0.6912, 0.3717], ["Ti", 0.8146, 0.6024, 0.3913], ["Ti", 0.5055, 0.083, 0.314], ["Ti", 0.7433, 0.2056, 0.5512], ["N", 0.5419, 0.4268, 0.5993], ["N", 0.9227, 0.7656, 0.8095], ["O", 0.4431, 0.7745, 0.6926], ["O", 0.9625, 0.367, 0.7097], ["O", 0.1722, 0.3478, 0.7476], ["O", 0.9079, 0.1278, 0.7719], ["O", 0.5715, 0.0812, 0.5671], ["N", 0.4724, 0.2701, 0.4938], ["Ti", 0.1536, 0.8986, 0.3193], ["Ti", 0.0319, 0.5172, 0.3961], ["O", 0.5739, 0.8961, 0.4551], ["Ti", 0.5908, 0.9662, 0.8563], ["O", 0.7758, 0.5292, 0.7701], ["O", 0.9833, 0.0955, 0.408], ["O", 0.1926, 0.3382, 0.4227], ["O", 0.3165, 0.8729, 0.6215], ["N", 0.4309, 0.5731, 0.3468], ["O", 0.4594, 0.0982, 0.6933], ["O", 0.9644, 0.7816, 0.3652], ["O", 0.845, 0.4394, 0.8675], ["N", 0.6757, 0.5749, 0.3445], ["H", 0.6119, 0.9753, 0.2635], ["H", 0.3305, 0.666, 0.2573], ["H", 0.7283, 0.9461, 0.3348], ["H", 0.0013, 0.6978, 0.2697], ["H", 0.1597, 0.9245, 0.8915], ["H", 0.8925, 0.0108, 0.869], ["H", 0.6743, 0.8161, 0.8358], ["H", 0.0395, 0.0449, 0.8883]]}, "structure_after_r2scan": {"lattice_angstrom": [[11.46, 0.0, 0.0], [-5.73, 9.924, 0.0], [0.0, 0.0, 23.671]], "sites_fractional": [["Mo", 0.1017, 0.6726, 0.0739], ["Se", 0.7693, 0.3392, 0.0031], ["Se", 0.7682, 0.339, 0.144], ["Mo", 0.2691, 0.0061, 0.0746], ["Se", 0.9356, 0.6735, 0.0037], ["Se", 0.9343, 0.6698, 0.1445], ["Mo", 0.1019, 0.1732, 0.0754], ["Se", 0.7721, 0.8393, 0.0034], ["Se", 0.7677, 0.8383, 0.1444], ["Mo", 0.2692, 0.5063, 0.0739], ["Se", 0.9375, 0.1741, 0.004], ["Se", 0.9343, 0.1728, 0.1447], ["Mo", 0.4352, 0.839, 0.0725], ["Se", 0.1023, 0.5061, 0.0036], ["Se", 0.102, 0.5064, 0.144], ["Mo", 0.4361, 0.3391, 0.074], ["Se", 0.1001, 0.006, 0.0063], ["Se", 0.1026, 0.0057, 0.1457], ["Mo", 0.6035, 0.673, 0.0727], ["Se", 0.2681, 0.3382, 0.0043], ["Se", 0.2703, 0.3406, 0.1446], ["Mo", 0.7707, 0.0057, 0.0732], ["Se", 0.435, 0.6716, 0.0026], ["Se", 0.4387, 0.6751, 0.1422], ["Mo", 0.6027, 0.173, 0.0731], ["Se", 0.2668, 0.8396, 0.0038], ["Se", 0.2699, 0.8388, 0.1441], ["Mo", 0.7686, 0.5052, 0.0733], ["Se", 0.4345, 0.172, 0.0036], ["Se", 0.4371, 0.1729, 0.1444], ["Mo", 0.935, 0.8382, 0.0754], ["Se", 0.6017, 0.5047, 0.0029], ["Se", 0.6035, 0.5072, 0.1435], ["Mo", 0.9352, 0.3395, 0.0739], ["Se", 0.6029, 0.0052, 0.0028], ["Se", 0.6033, 0.0057, 0.1421], ["O", 0.529, 0.6306, 0.4378], ["Ti", 0.6184, 0.8686, 0.7226], ["Ti", 0.2503, 0.4761, 0.549], ["O", 0.7535, 0.263, 0.7711], ["O", 0.4611, 0.1508, 0.8093], ["O", 0.2671, 0.8594, 0.496], ["O", 0.0949, 0.7596, 0.2654], ["O", 0.7213, 0.0285, 0.6853], ["Ti", 0.1364, 0.4844, 0.7655], ["O", 0.2103, 0.0469, 0.4495], ["Ti", 0.8896, 0.164, 0.7053], ["O", 0.0132, 0.5522, 0.7726], ["O", 0.4157, 0.8638, 0.8809], ["Ti", 0.944, 0.6042, 0.8314], ["O", 0.6938, 0.3433, 0.6746], ["O", 0.337, 0.5938, 0.4883], ["O", 0.0296, 0.3442, 0.827], ["N", 0.9466, 0.3205, 0.4095], ["N", 0.1296, 0.0613, 0.7747], ["Ti", 0.5455, 0.3637, 0.3275], ["O", 0.4659, 0.3877, 0.2652], ["Ti", 0.3437, 0.7081, 0.6305], ["Ti", 0.9182, 0.9049, 0.3768], ["Ti", 0.8149, 0.7181, 0.5034], ["O", 0.4491, 0.801, 0.5581], ["Ti", 0.3854, 0.1471, 0.4322], ["N", 0.159, 0.3674, 0.6194], ["Ti", 0.624, 0.059, 0.4261], ["O", 0.3277, 0.3668, 0.5384], ["O", 0.1965, 0.5735, 0.6895], ["Ti", 0.0973, 0.201, 0.8074], ["O", 0.7009, 0.8853, 0.8682], ["O", 0.7028, 0.2081, 0.4749], ["Ti", 0.3986, 0.9294, 0.5509], ["Ti", 0.3246, 0.0356, 0.6514], ["O", 0.8214, 0.6464, 0.5756], ["O", 0.7888, 0.7471, 0.4219], ["Ti", 0.7314, 0.4645, 0.6161], ["O", 0.1783, 0.5901, 0.5847], ["O", 0.3321, 0.0092, 0.2992], ["N", 0.619, 0.2571, 0.2987], ["O", 0.1824, 0.2775, 0.3109], ["O", 0.2674, 0.6268, 0.8019], ["N", 0.7601, 0.8565, 0.3356], ["Ti", 0.1211, 0.9976, 0.5331], ["O", 0.086, 0.359, 0.5167], ["N", 0.0105, 0.1388, 0.6591], ["Ti", 0.0658, 0.0084, 0.6626], ["O", 0.8938, 0.2731, 0.6082], ["O", 0.7252, 0.1436, 0.8769], ["O", 0.286, 0.5352, 0.2478], ["N", 0.3763, 0.2458, 0.3719], ["O", 0.0301, 0.6105, 0.4491], ["O", 0.7191, 0.5943, 0.6741], ["O", 0.2028, 0.0062, 0.8919], ["Ti", 0.2691, 0.7734, 0.8367], ["O", 0.9178, 0.5031, 0.3435], ["Ti", 0.5301, 0.7439, 0.4977], ["O", 0.0023, 0.8366, 0.4904], ["O", 0.0907, 0.0029, 0.3346], ["O", 0.6722, 0.7609, 0.7634], ["Ti", 0.0114, 0.2111, 0.5815], ["Ti", 0.669, 0.3581, 0.4791], ["O", 0.6665, 0.767, 0.6451], ["O", 0.2212, 0.5579, 0.3819], ["N", 0.9971, 0.9177, 0.5959], ["N", 0.688, 0.368, 0.3987], ["O", 0.7521, 0.3678, 0.5545], ["O", 0.1763, 0.9241, 0.6897], ["N", 0.5708, 0.9646, 0.782], ["O", 0.8649, 0.1399, 0.5183], ["Ti", 0.8373, 0.4312, 0.7215], ["O", 0.4662, 0.0515, 0.4015], ["Ti", 0.5638, 0.1226, 0.7603], ["Ti", 0.333, 0.5092, 0.4138], ["O", 0.9834, 0.077, 0.8759], ["O", 0.3127, 0.0619, 0.5655], ["Ti", 0.7925, 0.6986, 0.7526], ["O", 0.2257, 0.825, 0.3809], ["Ti", 0.0791, 0.8826, 0.7625], ["Ti", 0.4044, 0.2784, 0.5633], ["Ti", 0.536, 0.5602, 0.6438], ["Ti", 0.1274, 0.7949, 0.4436], ["N", 0.6976, 0.112, 0.3583], ["Ti", 0.2324, 0.3089, 0.6767], ["Ti", 0.7708, 0.3056, 0.3499], ["O", 0.9282, 0.5281, 0.6533], ["O", 0.1068, 0.6928, 0.8718], ["Ti", 0.3371, 0.4303, 0.2855], ["Ti", 0.0096, 0.2337, 0.4541], ["O", 0.2516, 0.24, 0.8465], ["Ti", 0.1827, 0.1816, 0.3696], ["O", 0.4098, 0.5929, 0.6029], ["Ti", 0.8484, 0.2936, 0.8411], ["O", 0.2359, 0.896, 0.7969], ["Ti", 0.2812, 0.1013, 0.8282], ["O", 0.4096, 0.4497, 0.6913], ["O", 0.7622, 0.5503, 0.4719], ["O", 0.0886, 0.1322, 0.5289], ["N", 0.2649, 0.1703, 0.648], ["O", 0.6906, 0.7634, 0.5262], ["Ti", 0.0568, 0.4725, 0.6384], ["Ti", 0.8234, 0.7682, 0.6327], ["O", 0.5304, 0.949, 0.2708], ["N", 0.924, 0.8361, 0.7032], ["Ti", 0.6243, 0.676, 0.3672], ["Ti", 0.8187, 0.5829, 0.3899], ["Ti", 0.5137, 0.0696, 0.3147], ["Ti", 0.7504, 0.1963, 0.5518], ["N", 0.5516, 0.4269, 0.5991], ["N", 0.9305, 0.761, 0.8095], ["O", 0.454, 0.7738, 0.691], ["O", 0.9684, 0.3593, 0.71], ["O", 0.1773, 0.3375, 0.7497], ["O", 0.9145, 0.1119, 0.7715], ["O", 0.5756, 0.0734, 0.5651], ["N", 0.4857, 0.2674, 0.4928], ["Ti", 0.1641, 0.8839, 0.3212], ["Ti", 0.0445, 0.5031, 0.3946], ["O", 0.5772, 0.8893, 0.4552], ["Ti", 0.5988, 0.9648, 0.8601], ["O", 0.7843, 0.5265, 0.7685], ["O", 0.9853, 0.0782, 0.4103], ["O", 0.2014, 0.3199, 0.4254], ["O", 0.3221, 0.8688, 0.6203], ["N", 0.4361, 0.542, 0.3453], ["O", 0.4722, 0.0918, 0.6945], ["O", 0.9872, 0.7722, 0.3755], ["O", 0.8476, 0.4386, 0.8686], ["N", 0.6849, 0.5603, 0.342], ["H", 0.6025, 0.9613, 0.246], ["H", 0.3118, 0.6277, 0.2557], ["H", 0.7411, 0.9293, 0.3208], ["H", 0.0147, 0.6729, 0.2709], ["H", 0.1661, 0.9103, 0.8981], ["H", 0.8887, 0.0087, 0.8687], ["H", 0.691, 0.8165, 0.8412], ["H", 0.0283, 0.0346, 0.8947]]}, "definitions": "The barrier for holes is the channel's valence edge less the insulator's, and that for electrons is the insulator's conduction edge less the channel's. By our own rule, the glass's valence edge passes over one filled level for every 20 anions, which in oxides usually puts it 0.2 to 0.7 eV under the highest, and with nitrogen can put it further. Its conduction edge passes over up to as many empty levels that are spread over fewer than ten atoms.", "run_times": ["r²SCAN and HSE06 on the channel in our DFT code, 2 runs (3 to 12 atoms): 10 to 58 s each on 16 vCPUs (AMD EPYC).", "melt, quench and vibrations of the glass with PET-MAD, 6 runs (107 atoms): 2,569 to 3,257 s each on 4 vCPUs (AMD EPYC).", "r²SCAN relaxation of the glass in our DFT code, 6 runs (107 atoms): 249 to 757 s each on 16 vCPUs (AMD EPYC).", "levels of the glass in our DFT code, once with HSE06 and twice with dielectric-dependent PBE0, 6 runs (107 atoms): 299 to 1,063 s each on 16 vCPUs (AMD EPYC, Intel Xeon).", "melt and quench of the film with PET-MAD, 16 runs (138 atoms): 1,024 to 2,272 s each on 4 vCPUs (AMD EPYC, Intel Xeon).", "relaxation of the sheet on the film with PET-MAD and D3, 16 runs (174 atoms): 271 to 830 s each on 4 vCPUs (AMD EPYC, Intel Xeon).", "r²SCAN+rVV10 relaxation of the stack in our DFT code, 16 runs (174 atoms): 95 to 164 s each on 16 vCPUs (AMD EPYC, Intel Xeon)."]}